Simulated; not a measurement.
{"formula": "Ir2GeSi", "space_group": "P2_1/m", "property": "relaxed structure and formation energy", "method": {"name": "r²SCAN", "program": "our DFT code", "known_error": "On alloys and other crystals with few anions or none in our tests, it missed measured formation enthalpies by 0.05 eV per atom and volumes by 1.5% on average. Its competing phases and elements may have used any of our builds. Put on one zero, their energies agreed within 0.13 meV per atom in nine of ten, but about one magnetic run in fifty ended in another state."}, "notes": ["A learned potential took the relaxation's first steps, and DFT finished it. No distortion of lower symmetry was looked for, except any that an order of spins or orbitals brings, so the crystal may be unstable against one.", "The values with spin–orbit coupling rest on a further run, with no atom moved. All the others leave it out. In our tests on six compounds, our DFT code and VASP differed by 0.01 eV per atom on average in the coupling's effect on the formation energy.", "The hull is built from a list of measured and predicted phases of these elements, in the same method. Most of those were relaxed by a learned potential and then loosely by DFT, which in a few left the potential's cell as it was.", "In our tests the cohesive energies of 22 transition metals missed by 0.4 eV per atom on average, and a compound carries its elements' errors in proportion.", "The states at the Fermi level are averaged over about 0.1 eV.", "A label such as Ir1 counts that element's sites, in the structure's order.", "The formation energy is relative to fcc Ir, diamond Ge and diamond Si."], "values": {"formation_energy_eV_per_atom": -0.534, "energy_above_hull_meV_per_atom": 18, "cohesive_energy_eV_per_atom": 6.23, "band_gap_eV": 0.0, "states_at_fermi_level_per_eV_per_atom": 0.51, "unenhanced_sommerfeld_coefficient_mJ_per_K2_per_mol_of_atoms": 1.2, "density_g_per_cm3": 13.5, "volume_Å3_per_atom": 14.92, "magnetic_order": "none", "formation_energy_with_spin_orbit_eV_per_atom": -0.511, "band_gap_with_spin_orbit_eV": 0.0, "states_at_fermi_level_with_spin_orbit_per_eV_per_atom": 0.52, "dimensions_of_bonding": 3, "is_polar": false, "nearest_neighbours_Å": {"Ir–Si": 2.39, "Ir–Ge": 2.49}, "neighbours": {"Ir1": "3 Si (2 at 2.39 and 1 at 2.43 Å), 3 Ge (1 at 2.50 and 2 at 2.60 Å) and 2 Ir at 2.79 and 2.85 Å", "Ir2": "3 Si (1 at 2.43 and 2 at 2.57 Å), 3 Ge (2 at 2.49 and 1 at 2.58 Å) and 4 Ir (1 at 2.79, 1 at 2.85 and 2 at 2.98 Å)", "Ge": "6 Ir at 2.49 to 2.60 Å and 2 Ge at 2.86 Å", "Si": "6 Ir (2 at 2.39, 2 at 2.43 and 2 at 2.57 Å) and 2 Si at 2.80 Å"}, "shortest_distances_of_other_pairs_Å": {"Ge–Si": 3.52}, "lowest_mixture_of_other_formulas": [{"formula": "Ir4Ge5", "space_group": "P-4c2", "share_of_atoms": 0.45, "formation_energy_eV_per_atom": -0.355, "structure_is_from": "the Materials Project"}, {"formula": "IrSi", "space_group": "Pnma", "share_of_atoms": 0.3, "formation_energy_eV_per_atom": -0.731, "structure_is_from": "the Materials Project"}, {"formula": "Ir3Si2", "space_group": "P-3m1", "share_of_atoms": 0.25, "formation_energy_eV_per_atom": -0.68, "structure_is_by_analogy": true}], "energy_above_that_mixture_meV_per_atom": 15}, "structure": {"cell": {"a": 5.537, "b": 3.444, "c": 6.258, "beta": 89.93}, "sites": [["Ir", "2e", -0.0017, 0.25, 0.2184], ["Ir", "2e", 0.5032, 0.25, 0.3053], ["Ge", "2e", 0.6892, 0.25, 0.9265], ["Si", "2e", 0.1831, 0.25, 0.5706]], "relaxed_in": "r²SCAN", "before_relaxation": {"source": "a calculated one from the Open Quantum Materials Database", "space_group": "P2_1/m", "cell": {"a": 5.6, "b": 3.412, "c": 6.368, "beta": 90.13}, "sites": [["Ir", "2e", 0.0008, 0.25, 0.2187], ["Ir", "2e", 0.5051, 0.25, 0.3062], ["Ge", "2e", 0.6903, 0.25, 0.9308], ["Si", "2e", 0.1849, 0.25, 0.568]]}}, "notes_on_the_results": {"notes": ["The crystal lies 18 meV per atom above another structure of this formula, one from Alexandria in space group P2_1/c. That structure has a formation energy of −0.553 eV per atom and 14.8 Å³ per atom, and is listed with 16 atoms in its primitive cell. On its own mesh of k-points, that structure's gap is zero in r²SCAN.", "No lower state came from starting with parallel spins."]}, "run_times": {"relaxation_and_ground_state": ["The learned potential PET-MAD, first guess at the structure, which DFT may not use (8 atoms): 11 s on 4 vCPUs (AMD EPYC).", "Our DFT code, r²SCAN single point, 4 runs (8 atoms): from 11 s (280 k-points, light settings) to 19 s (280 k-points, spin-polarised, light settings) on 4 vCPUs (AMD EPYC), summing to 59 s.", "Our DFT code, r²SCAN single point (8 atoms, 672 k-points): 9 s on 16 vCPUs (AMD EPYC).", "Our DFT code, r²SCAN relaxation (8 atoms, 320 k-points, 7 steps): 10 s on 16 vCPUs (AMD EPYC).", "Our DFT code, r²SCAN single point with band energies (8 atoms, 360 k-points, bands at 492 k-points): 11 s on 16 vCPUs (AMD EPYC).", "Our DFT code, r²SCAN single point with density of states (8 atoms, 180 k-points, 1,440-point k-mesh for the density of states): 10 s on 16 vCPUs (AMD EPYC).", "Our DFT code, r²SCAN+SOC single point with density of states (8 atoms, 180 k-points, 1,440-point k-mesh for the density of states): 30 s on 16 vCPUs (AMD EPYC).", "Together these used 23 vCPU-minutes."]}}